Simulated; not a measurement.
{"formula": "Ba3CaSn3", "space_group": "Cmcm", "property": "Bader charges", "method": {"name": "r²SCAN, with Bader's analysis of the density", "program": "our DFT code", "known_error": "In our tests on over 100 crystals, our DFT code's and VASP's mean charges of an element differed by 0.01 e in the median, and by about 0.3 e at most, in perchlorates, where our DFT code's match a calculation with all the electrons."}, "notes": ["Sites are numbered by element in the order of the structure's list, and are given only where an element's atoms differ by 0.05 e or more.", "A Bader charge is not an oxidation state: in a salt it's usually smaller, and in an alloy it also counts how the atoms share the space.", "Our own script averages the atoms' charges, and gives any maximum of the density on a bond between two like atoms of a non-metal or metalloid to those atoms.", "Electrons between the atoms, as in an electride, count as an atom's unless the density has a maximum there.", "The values leave out spin–orbit coupling."], "structure": {"cell": {"a": 5.246, "b": 12.536, "c": 16.811}, "sites": [["Ba", "4c", 0, 0.0245, 0.25], ["Ba", "8f", 0, 0.293, 0.1103], ["Ca", "4a", 0, 0, 0], ["Sn", "4c", 0, 0.727, 0.25], ["Sn", "8f", 0, 0.4074, 0.5992]], "relaxed_in": "r²SCAN", "starting_structure": "a calculated one from the Alexandria database"}, "values": {"mean_charges_e": {"Ba": 1.17, "Ca": 1.28, "Sn": -1.6}, "charges_of_unlike_sites_e": {"Sn1": -1.25, "Sn2": -1.77}, "mean_basin_volumes_Å3": {"Ba": 33.1, "Ca": 20.2, "Sn": 52.3}}, "ground_state": {"method": "r²SCAN", "program": "our DFT code", "energy_above_hull_meV_per_atom": 63, "magnetic_order": "none"}, "run_times": {"this_property": ["Our DFT code, r²SCAN single point with Bader charges (14 atoms, 160 k-points): 19 s on 16 vCPUs (AMD EPYC)."]}}